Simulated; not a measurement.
{"formula": "NbMnIr2", "space_group": "P4/mmm", "property": "plasma frequency and Fermi velocity", "method": {"name": "r²SCAN", "program": "The DFT code and BoltzTraP2 26.3.1", "known_error": "In our tests on 28 metals, its plasma frequencies missed the measured ones by 13% in the median and were mostly too high, most of all in the magnets Fe and FeSn, at 1.7 and 2.6 times the measured."}, "notes": ["BoltzTraP2 interpolated the bands from 2730 irreducible k-points. The sums over the Fermi surface are at 300 K, without spin–orbit coupling. The plasma frequency is Drude's, unscreened. All electrons are taken to have one mean free path λ, which isn't calculated. Correlations that make electrons heavier are left out.", "These are the figures of the magnetic order that is given, and can change much with that order.", "The remaining notes are on the crystal's structure and ground state.", "r²SCAN can give a metal moments that are too large, or that the real one lacks, and can choose the wrong order."], "structure": {"cell": {"a": 4.015, "c": 3.671}, "sites": [["Nb", "1a", 0, 0, 0], ["Mn", "1c", 0.5, 0.5, 0], ["Ir", "2e", 0, 0.5, 0.5]], "relaxed_in": "r²SCAN", "starting_structure": "a calculated one from the Alexandria database"}, "values": {"plasma_frequency_eV": 3.93, "rms_fermi_velocity_1e5_m_per_s": 3.5, "resistivity_times_mean_free_path_1e-16_ohm_m2": 12.7, "lowest_plasma_frequency_eV": 3.5, "highest_plasma_frequency_eV": 4.68, "resistivity_times_mean_free_path_along_best_axis_1e-16_ohm_m2": 9.57, "resistivity_times_mean_free_path_along_worst_axis_1e-16_ohm_m2": 15.3}, "ground_state": {"method": "r²SCAN", "program": "dft", "energy_above_hull_meV_per_atom": 15, "magnetic_order": "antiferromagnetic"}, "notes_on_the_results": {"notes": ["The plasma frequency is 3.50 eV in the ab plane and 4.68 along c, with a root mean square of 3.93. On their own k-mesh, these sums have 0.72 states per eV and atom at the Fermi level.", "The resistivity times λ is 15.3 × 10⁻¹⁶ Ω m² in the ab plane and 9.57 along c, with a harmonic mean of 12.7."]}, "run_times": {"this_property": ["r²SCAN single point with band energies, 14 runs (8 atoms, 720 k-points, spin-polarised): from 11 s (bands at 75 k-points) to 24 s (bands at 320 k-points) on 16 vCPUs (AMD EPYC), summing to 4.7 min.", "BoltzTraP2, band interpolation and Boltzmann transport, 5 runs (8 atoms, 16 bands): from 7 s (75 irreducible k-points) to 83 s (2,730 irreducible k-points) on 4 vCPUs (AMD EPYC), summing to 2.2 min.", "Together these used 85 vCPU-minutes."]}}